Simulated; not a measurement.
{"formula": "CsErZnTe3", "space_group": "Cmcm", "property": "the gap and the moments in a hybrid functional", "method": {"name": "a hybrid functional, starting from the crystal as relaxed in r²SCAN+rVV10", "program": "dft", "settings": {"hybrid": "PBE0"}, "run_in": "PBE0", "as_run": ["The DFT code calculated the crystal as relaxed in r²SCAN+rVV10, with no atom moved, in PBE0, which has 25% exact exchange at every range, with the rest of exchange and correlation from PBE."], "in_general": "Bands and any moments are made self-consistent in the hybrid from the ground state's magnetic order, with atoms held and without spin–orbit coupling. The less a crystal screens, the more exact exchange it needs. In our tests against 125 nonmagnetic solids' measured gaps, HSE06 was mostly nearer where PBE0 gave under 5 eV, which averaged 0.5 too wide. PBE0 was nearer above. Beyond 6.5 eV both fell short. The DFT code gives the levels and the moments, and our own scripts find the band edges among them.", "caveats": ["The 4f electrons of Er are held in the core, so these bands lack their levels, some of which may really lie inside a gap.", "Spin–orbit coupling, which is left out, may narrow this gap. In our tests on 257 tellurides, pooled over methods from PBE and r²SCAN to hybrids and G₀W₀, it took 0.2 eV off the gap in the median, and up to 0.6.", "Our PAW files hold the 4f electrons of Er in the core, as those of a trivalent ion, so its 4f moments and levels are left out unless a method treats that shell by name."]}, "notes": ["The DFT code calculated the crystal as relaxed in r²SCAN+rVV10, with no atom moved, in PBE0, which has 25% exact exchange at every range, with the rest of exchange and correlation from PBE.", "The 4f electrons of Er are held in the core, so these bands lack their levels, some of which may really lie inside a gap."], "values": {"band_gap_by_PBE0_in_eV": 2.73}, "structure": {"cell": {"a": 4.353, "b": 16.746, "c": 11.537}, "sites": [["Cs", "4c", 0, 0.2552, 0.25], ["Er", "4a", 0, 0, 0], ["Zn", "4c", 0, 0.5402, 0.25], ["Te", "4c", 0, 0.942, 0.25], ["Te", "8f", 0, 0.3779, 0.5555]], "relaxed_in": "r²SCAN+rVV10", "starting_structure": "a measured one from the Crystallography Open Database"}, "notes_on_the_results": {"notes": ["Band gap (PBE0): 2.73 eV, indirect, from Γ to the zone-boundary point k = (0, 1, 0). The least direct gap is 2.75 eV, at Γ. Spin–orbit coupling, which is left out, may narrow this gap. In our tests on 257 tellurides, pooled over methods from PBE and r²SCAN to hybrids and G₀W₀, it took 0.2 eV off the gap in the median, and up to 0.6. r²SCAN+rVV10's own gap is 1.71 eV, and direct. Here k is in the reciprocal axes of the conventional cell."]}, "run_times": {"this_calculation": ["PBE0 single point with band energies (12 atoms, 24 k-points, bands at 3 k-points): 2.4 min on 16 vCPUs (AMD EPYC)."]}}